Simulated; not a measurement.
{"formula": "Sc2RhAl3", "space_group": "R-3m", "property": "plasma frequency and Fermi velocity", "method": {"name": "r²SCAN", "program": "The DFT code and BoltzTraP2 26.3.1", "known_error": "In our tests on 28 metals, its plasma frequencies missed the measured ones by 13% in the median and were mostly too high, most of all in the magnets Fe and FeSn, at 1.7 and 2.6 times the measured."}, "notes": ["BoltzTraP2 interpolated the bands from 1469 irreducible k-points. The sums over the Fermi surface are at 300 K, without spin–orbit coupling. The plasma frequency is Drude's, unscreened. All electrons are taken to have one mean free path λ, which isn't calculated. Correlations that make electrons heavier are left out."], "caution": "The crystal's structure or ground state is in some doubt; see the notes after the results.", "structure": {"cell": {"a": 5.3, "c": 12.653}, "sites": [["Sc", "6c", 0, 0, 0.3738], ["Rh", "3a", 0, 0, 0], ["Al", "9d", 0.5, 0, 0.5]], "relaxed_in": "r²SCAN", "starting_structure": "a calculated one, made by putting other elements into a structure from the Materials Project or the Crystallography Open Database and relaxing it with the learned potential PET-OMat"}, "values": {"plasma_frequency_eV": 4.27, "rms_fermi_velocity_1e5_m_per_s": 4.65, "resistivity_times_mean_free_path_1e-16_ohm_m2": 13.3, "lowest_plasma_frequency_eV": 4.25, "highest_plasma_frequency_eV": 4.32, "resistivity_times_mean_free_path_along_best_axis_1e-16_ohm_m2": 12.1, "resistivity_times_mean_free_path_along_worst_axis_1e-16_ohm_m2": 14.1}, "ground_state": {"method": "r²SCAN", "program": "dft", "energy_above_hull_meV_per_atom": 29, "magnetic_order": "none"}, "notes_on_the_results": {"notes": ["The plasma frequency is 4.25 eV in the ab plane and 4.32 along c, with a root mean square of 4.27. On their own k-mesh, these sums have 0.55 states per eV and atom at the Fermi level.", "The resistivity times λ is 14.1 × 10⁻¹⁶ Ω m² in the ab plane and 12.1 along c, with a harmonic mean of 13.3.", "The remaining notes are on the crystal's structure and ground state.", "The crystal lies 29 meV per atom above another structure of this formula, one from OQMD in space group P6_3/mmc."]}, "run_times": {"this_property": ["r²SCAN single point with band energies, 5 runs (6 atoms, 448 k-points): from 10 s (bands at 85 k-points) to 30 s (bands at 320 k-points) on 4 vCPUs (Intel Xeon), summing to 1.7 min.", "r²SCAN single point with band energies, 2 runs (6 atoms, 448 k-points): 7 s (bands at 580 k-points) and 16 s (bands at 1,469 k-points) on 16 vCPUs.", "BoltzTraP2, band interpolation and Boltzmann transport, 4 runs (6 atoms, 5 bands): from 6 s (85 irreducible k-points) to 15 s (1,469 irreducible k-points) on 4 vCPUs (AMD EPYC), summing to 35 s.", "Together these used 15 vCPU-minutes."]}}